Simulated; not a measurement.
{"formula": "Ca2La3Zn3", "space_group": "Immm", "property": "magnetic ground state among collinear orders", "method": {"name": "r²SCAN", "program": "dft", "known_error": "On metals with no moment on V to Ni or in an f shell in our tests, it told rightly whether a magnet has a net moment or is an antiferromagnet in 4 of 7, gave moments to 7 of 18 that have no magnetic order, and made weak magnets' moments several times too large. Its competing phases and elements may have used any of our builds. Put on one zero, their energies agreed within 0.13 meV per atom in nine of ten, but about one magnetic run in fifty ended in another state."}, "notes": ["The moments are spins alone, and a site's is that within a sphere whose radius is about 0.4 of its atom's shortest bond.", "A label such as La1 counts that element's sites, in the structure's order."], "caution": "Some of these results are doubtful; see the notes after them.", "values": {"magnetic_order": "antiferromagnetic", "kind_of_order_is_decided_in_this_method": true, "net_moment_μB_per_formula_unit": 0.0, "site_moments_μB": {"Ca": [0.04, -0.04], "La1": [0.13, -0.13], "La2": [0.02, -0.02], "Zn2": [0.01, -0.01]}, "list_of_orders": [{"order": "the ground state's order (spins opposed in all of the La1–La1 pairs at 5.43 Å)", "energy_meV_per_magnetic_atom": -19.3}, {"order": "spins opposed in half of the Ca–Ca pairs at 3.65 Å", "energy_meV_per_magnetic_atom": -10.2}, {"order": "parallel spins", "energy_meV_per_magnetic_atom": 0}]}, "structure": {"cell": {"a": 3.764, "b": 5.43, "c": 23.479}, "sites": [["Ca", "4i", 0, 0, 0.2171], ["La", "2a", 0, 0, 0], ["La", "4j", 0.5, 0, 0.389], ["Zn", "2c", 0.5, 0.5, 0], ["Zn", "4j", 0.5, 0, 0.1093]], "relaxed_in": "r²SCAN", "starting_structure": "a calculated one from the Alexandria database"}, "ground_state": {"method": "r²SCAN", "program": "dft", "energy_above_hull_meV_per_atom": null}, "notes_on_the_results": {"notes": ["By their coarse meshes of k-points, the list's energies can be several meV off.", "Spins are parallel out to 3.76 Å, and opposed in all of the La1–La1 pairs at 5.43 Å and in all at 6.61 Å. Each spin is spread over several atoms or lies between them. The spin density's absolute value adds up to 1.45 μB per formula unit, and the moments within atomic spheres, without their signs, to 0.25. The state that counts as parallel spins has a net moment of 0.39 μB per formula unit, though part of that state's own spin density is opposed, so that its absolute value adds up to 1.09. DFT often gives a metal weak moments that the real one lacks, so this one's may not be real.", "This is the lowest state found from ten collinear starts. The list's distances and energies, per magnetic atom, are from rougher runs with fewer k-points, on the structure relaxed from parallel spins. With the full k-points, and relaxed only where that promised a gain, this state lies 23 meV per magnetic atom below parallel spins. Relaxing this order promised next to no gain, so its structure is the one to which the parallel start relaxed. Most of the moment lies outside the spheres of the atoms that count as magnetic, so these energies aren't couplings between those atoms' spins. The list leaves out the starts that lost their opposed spins, or that were compared only on other k-points, and some higher states. The atoms that count as magnetic here are 1/3 of the La."]}}